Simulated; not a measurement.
{"material": "amorphous Ta₀.₆Pr₀.₄O₂.₁ on 4H-SiC", "family": "amorphous insulators on GaN and silicon carbide", "design": {"channel": "4H-SiC", "host": "Ta", "guest": "Pr", "share": 0.4, "nitrogen": 0}, "what": "one periodic stack of amorphous Ta₀.₆Pr₀.₄O₂.₁ and 4H-SiC(0001), with two interfaces", "formula": "Pr12Ta18C120H24O75Si120", "method": "Quenched from the melt with the learned potential PET-MAD, and partly relaxed in r²SCAN (our DFT code) with the channel's inner planes held. The barriers use this stack's line-up, HSE06 edges for the channel, and dielectric-dependent PBE0 edges for the vibrating glass. The channel is two mirrored halves, whose backs are capped with hydrogen and face each other across a gap.", "check_against_measurements": {"summary": "Barriers for holes were compared with 18 photoemission values from three groups, mostly of simple oxides on GaN. A change of insulator within one group's values was 0.63 eV off, against 1.03 eV for predicting no change, but among the metal oxides alone it was hardly better than predicting no change. Barriers for electrons failed the same check (1.6 eV off, no better than no change), and oxynitrides, the interface's own dipole and the other properties are unchecked.", "properties": {"barrier for holes": {"bar": "missed, with an error in a change of 0.63 eV, where 0.5 was allowed and predicting no change gives 1.03", "least_change_taken_as_resolved": "0.65 eV"}}, "failed": {"barrier for electrons": "an error in a change of 1.63 eV, against a bar of 0.50 and 1.60 for predicting no change"}}, "caveats": ["The learned potential treated Pr as La. DFT has Pr with its 4f shell in the core, so the edges leave out any 4f levels.", "The hybrid's gaps of these glasses can miss those of real films by about 2 eV either way. Silica's is 9.9 eV against a measured 8.9 (Afanas'ev and Stesmans, 2000), and MgO's barriers on GaN are 2.3 eV for holes and 0.1 for electrons, against a measured 1.2 and 2.8 (Supardan and colleagues, 2019)."], "caution": "Some of these results are doubtful; see the notes after them.", "quench_ps": 13.8, "barriers_ev": {"electrons": 0.098, "holes": 2.625}, "r2scan_gap_at_one_k_point_ev": 1.955, "largest_force_left_ev_angstrom": 0.061, "structure_from_learned_potential": {"lattice_angstrom": [[9.228, 5.328, 0.0], [-9.228, 5.328, 0.0], [0.0, 0.0, 44.908]], "sites_fractional": [["Si", 0.9941, 0.4967, 0.6098], ["Si", 0.1647, 0.8304, 0.6092], ["Si", 0.0004, 0.0, 0.6109], ["Si", 0.1695, 0.3419, 0.6133], ["Si", 0.3332, 0.6693, 0.609], ["Si", 0.3323, 0.1681, 0.6119], ["Si", 0.4952, 0.4991, 0.6095], ["Si", 0.6668, 0.8322, 0.6101], ["Si", 0.5009, 0.0035, 0.613], ["Si", 0.6628, 0.3377, 0.6112], ["Si", 0.8344, 0.6661, 0.6106], ["Si", 0.8354, 0.1603, 0.6104], ["C", 0.1632, 0.6637, 0.5958], ["C", 0.3328, 0.9998, 0.5973], ["C", 0.1658, 0.171, 0.5985], ["C", 0.3308, 0.5017, 0.5958], ["C", 0.5015, 0.8368, 0.5972], ["C", 0.4968, 0.3325, 0.5961], ["C", 0.6669, 0.6658, 0.5969], ["C", 0.8335, 0.9968, 0.5957], ["C", 0.6691, 0.1692, 0.5983], ["C", 0.8308, 0.5, 0.5959], ["C", 0.9995, 0.8338, 0.5965], ["C", 0.9996, 0.3317, 0.5977], ["Si", 0.1659, 0.666, 0.5539], ["Si", 0.3336, 0.0002, 0.5548], ["Si", 0.1667, 0.1681, 0.5552], ["Si", 0.3323, 0.4995, 0.5541], ["Si", 0.5005, 0.8345, 0.5546], ["Si", 0.4993, 0.3328, 0.5543], ["Si", 0.667, 0.6665, 0.5544], ["Si", 0.8334, 0.9994, 0.554], ["Si", 0.6669, 0.1671, 0.5551], ["Si", 0.8326, 0.4999, 0.5541], ["Si", 0.9997, 0.8335, 0.5542], ["Si", 0.0002, 0.3329, 0.5547], ["C", 0.1667, 0.5, 0.5403], ["C", 0.3333, 0.8333, 0.5403], ["C", 0.1667, 1.0, 0.5403], ["C", 0.3333, 0.3333, 0.5403], ["C", 0.5, 0.6667, 0.5403], ["C", 0.5, 0.1667, 0.5403], ["C", 0.6667, 0.5, 0.5403], ["C", 0.8333, 0.8333, 0.5403], ["C", 0.6667, 1.0, 0.5403], ["C", 0.8333, 0.3333, 0.5403], ["C", 0.0, 0.6667, 0.5403], ["C", 0.0, 0.1667, 0.5403], ["Si", 0.1667, 0.5, 0.4981], ["Si", 0.3333, 0.8333, 0.4981], ["Si", 0.1667, 1.0, 0.4981], ["Si", 0.3333, 0.3333, 0.4981], ["Si", 0.5, 0.6667, 0.4981], ["Si", 0.5, 0.1667, 0.4981], ["Si", 0.6667, 0.5, 0.4981], ["Si", 0.8333, 0.8333, 0.4981], ["Si", 0.6667, 1.0, 0.4981], ["Si", 0.8333, 0.3333, 0.4981], ["Si", 0.0, 0.6667, 0.4981], ["Si", 0.0, 0.1667, 0.4981], ["C", 0.1667, 0.6667, 0.4841], ["C", 0.3333, 0.0, 0.4841], ["C", 0.1667, 0.1667, 0.4841], ["C", 0.3333, 0.5, 0.4841], ["C", 0.5, 0.8333, 0.4841], ["C", 0.5, 0.3333, 0.4841], ["C", 0.6667, 0.6667, 0.4841], ["C", 0.8333, 0.0, 0.4841], ["C", 0.6667, 0.1667, 0.4841], ["C", 0.8333, 0.5, 0.4841], ["C", 0.0, 0.8333, 0.4841], ["C", 0.0, 0.3333, 0.4841], ["Si", 0.1667, 0.6667, 0.442], ["Si", 0.3333, 0.0, 0.442], ["Si", 0.1667, 0.1667, 0.442], ["Si", 0.3333, 0.5, 0.442], ["Si", 0.5, 0.8333, 0.442], ["Si", 0.5, 0.3333, 0.442], ["Si", 0.6667, 0.6667, 0.442], ["Si", 0.8333, 0.0, 0.442], ["Si", 0.6667, 0.1667, 0.442], ["Si", 0.8333, 0.5, 0.442], ["Si", 0.0, 0.8333, 0.442], ["Si", 0.0, 0.3333, 0.442], ["C", 1.0, 0.5, 0.4281], ["C", 0.1667, 0.8333, 0.4281], ["C", 0.0, 0.0, 0.4281], ["C", 0.1667, 0.3333, 0.4281], ["C", 0.3333, 0.6667, 0.4281], ["C", 0.3333, 0.1667, 0.4281], ["C", 0.5, 0.5, 0.4281], ["C", 0.6667, 0.8333, 0.4281], ["C", 0.5, 1.0, 0.4281], ["C", 0.6667, 0.3333, 0.4281], ["C", 0.8333, 0.6667, 0.4281], ["C", 0.8333, 0.1667, 0.4281], ["Si", 1.0, 0.5, 0.386], ["Si", 0.1667, 0.8333, 0.386], ["Si", 0.0, 0.0, 0.386], ["Si", 0.1667, 0.3333, 0.386], ["Si", 0.3333, 0.6667, 0.386], ["Si", 0.3333, 0.1667, 0.386], ["Si", 0.5, 0.5, 0.386], ["Si", 0.6667, 0.8333, 0.386], ["Si", 0.5, 1.0, 0.386], ["Si", 0.6667, 0.3333, 0.386], ["Si", 0.8333, 0.6667, 0.386], ["Si", 0.8333, 0.1667, 0.386], ["C", 0.1667, 0.6667, 0.3719], ["C", 0.3333, 0.0, 0.3719], ["C", 0.1667, 0.1667, 0.3719], ["C", 0.3333, 0.5, 0.3719], ["C", 0.5, 0.8333, 0.3719], ["C", 0.5, 0.3333, 0.3719], ["C", 0.6667, 0.6667, 0.3719], ["C", 0.8333, 0.0, 0.3719], ["C", 0.6667, 0.1667, 0.3719], ["C", 0.8333, 0.5, 0.3719], ["C", 0.0, 0.8333, 0.3719], ["C", 0.0, 0.3333, 0.3719], ["H", 0.1667, 0.6667, 0.3481], ["H", 0.3333, 0.0, 0.3481], ["H", 0.1667, 0.1667, 0.3481], ["H", 0.3333, 0.5, 0.3481], ["H", 0.5, 0.8333, 0.3481], ["H", 0.5, 0.3333, 0.3481], ["H", 0.6667, 0.6667, 0.3481], ["H", 0.8333, 0.0, 0.3481], ["H", 0.6667, 0.1667, 0.3481], ["H", 0.8333, 0.5, 0.3481], ["H", 0.0, 0.8333, 0.3481], ["H", 0.0, 0.3333, 0.3481], ["Si", 0.0001, 0.5034, 0.9988], ["Si", 0.1632, 0.832, 0.9992], ["Si", 0.0075, 0.0058, 0.9996], ["Si", 0.1703, 0.3356, 0.0], ["Si", 0.3374, 0.672, 0.0001], ["Si", 0.3349, 0.1678, 0.9994], ["Si", 0.5007, 0.5084, 0.9986], ["Si", 0.6703, 0.8361, 0.0018], ["Si", 0.5023, 0.0035, 0.0007], ["Si", 0.6713, 0.3304, 0.9983], ["Si", 0.8331, 0.6669, 0.9997], ["Si", 0.8324, 0.1649, 0.0], ["C", 0.1679, 0.6682, 0.0133], ["C", 0.3318, 0.9997, 0.0133], ["C", 0.1711, 0.1702, 0.0145], ["C", 0.3344, 0.5035, 0.0138], ["C", 0.5028, 0.8369, 0.0147], ["C", 0.5036, 0.3374, 0.0114], ["C", 0.6681, 0.6676, 0.0143], ["C", 0.8386, 0.0024, 0.0141], ["C", 0.6685, 0.1676, 0.0148], ["C", 0.8331, 0.5001, 0.0135], ["C", 0.9994, 0.8344, 0.0135], ["C", 0.0012, 0.3352, 0.0123], ["Si", 0.1668, 0.6669, 0.0557], ["Si", 0.3326, 0.9998, 0.0557], ["Si", 0.1675, 0.1672, 0.0562], ["Si", 0.3336, 0.5005, 0.0559], ["Si", 0.5003, 0.834, 0.0564], ["Si", 0.5008, 0.3343, 0.055], ["Si", 0.6669, 0.6663, 0.0562], ["Si", 0.8345, 0.0005, 0.0561], ["Si", 0.6671, 0.1671, 0.0563], ["Si", 0.833, 0.4997, 0.0557], ["Si", 0.9998, 0.8335, 0.0558], ["Si", 0.0001, 0.3339, 0.0554], ["C", 0.1667, 0.5, 0.07], ["C", 0.3333, 0.8333, 0.07], ["C", 0.1667, 1.0, 0.07], ["C", 0.3333, 0.3333, 0.07], ["C", 0.5, 0.6667, 0.07], ["C", 0.5, 0.1667, 0.07], ["C", 0.6667, 0.5, 0.07], ["C", 0.8333, 0.8333, 0.07], ["C", 0.6667, 1.0, 0.07], ["C", 0.8333, 0.3333, 0.07], ["C", 0.0, 0.6667, 0.07], ["C", 0.0, 0.1667, 0.07], ["Si", 0.1667, 0.5, 0.1121], ["Si", 0.3333, 0.8333, 0.1121], ["Si", 0.1667, 1.0, 0.1121], ["Si", 0.3333, 0.3333, 0.1121], ["Si", 0.5, 0.6667, 0.1121], ["Si", 0.5, 0.1667, 0.1121], ["Si", 0.6667, 0.5, 0.1121], ["Si", 0.8333, 0.8333, 0.1121], ["Si", 0.6667, 1.0, 0.1121], ["Si", 0.8333, 0.3333, 0.1121], ["Si", 0.0, 0.6667, 0.1121], ["Si", 0.0, 0.1667, 0.1121], ["C", 0.1667, 0.6667, 0.1262], ["C", 0.3333, 0.0, 0.1262], ["C", 0.1667, 0.1667, 0.1262], ["C", 0.3333, 0.5, 0.1262], ["C", 0.5, 0.8333, 0.1262], ["C", 0.5, 0.3333, 0.1262], ["C", 0.6667, 0.6667, 0.1262], ["C", 0.8333, 0.0, 0.1262], ["C", 0.6667, 0.1667, 0.1262], ["C", 0.8333, 0.5, 0.1262], ["C", 0.0, 0.8333, 0.1262], ["C", 0.0, 0.3333, 0.1262], ["Si", 0.1667, 0.6667, 0.1682], ["Si", 0.3333, 0.0, 0.1682], ["Si", 0.1667, 0.1667, 0.1682], ["Si", 0.3333, 0.5, 0.1682], ["Si", 0.5, 0.8333, 0.1682], ["Si", 0.5, 0.3333, 0.1682], ["Si", 0.6667, 0.6667, 0.1682], ["Si", 0.8333, 0.0, 0.1682], ["Si", 0.6667, 0.1667, 0.1682], ["Si", 0.8333, 0.5, 0.1682], ["Si", 0.0, 0.8333, 0.1682], ["Si", 0.0, 0.3333, 0.1682], ["C", 1.0, 0.5, 0.1821], ["C", 0.1667, 0.8333, 0.1821], ["C", 0.0, 0.0, 0.1821], ["C", 0.1667, 0.3333, 0.1821], ["C", 0.3333, 0.6667, 0.1821], ["C", 0.3333, 0.1667, 0.1821], ["C", 0.5, 0.5, 0.1821], ["C", 0.6667, 0.8333, 0.1821], ["C", 0.5, 1.0, 0.1821], ["C", 0.6667, 0.3333, 0.1821], ["C", 0.8333, 0.6667, 0.1821], ["C", 0.8333, 0.1667, 0.1821], ["Si", 1.0, 0.5, 0.2243], ["Si", 0.1667, 0.8333, 0.2243], ["Si", 0.0, 0.0, 0.2243], ["Si", 0.1667, 0.3333, 0.2243], ["Si", 0.3333, 0.6667, 0.2243], ["Si", 0.3333, 0.1667, 0.2243], ["Si", 0.5, 0.5, 0.2243], ["Si", 0.6667, 0.8333, 0.2243], ["Si", 0.5, 1.0, 0.2243], ["Si", 0.6667, 0.3333, 0.2243], ["Si", 0.8333, 0.6667, 0.2243], ["Si", 0.8333, 0.1667, 0.2243], ["C", 0.1667, 0.6667, 0.2383], ["C", 0.3333, 0.0, 0.2383], ["C", 0.1667, 0.1667, 0.2383], ["C", 0.3333, 0.5, 0.2383], ["C", 0.5, 0.8333, 0.2383], ["C", 0.5, 0.3333, 0.2383], ["C", 0.6667, 0.6667, 0.2383], ["C", 0.8333, 0.0, 0.2383], ["C", 0.6667, 0.1667, 0.2383], ["C", 0.8333, 0.5, 0.2383], ["C", 0.0, 0.8333, 0.2383], ["C", 0.0, 0.3333, 0.2383], ["H", 0.1667, 0.6667, 0.2621], ["H", 0.3333, 0.0, 0.2621], ["H", 0.1667, 0.1667, 0.2621], ["H", 0.3333, 0.5, 0.2621], ["H", 0.5, 0.8333, 0.2621], ["H", 0.5, 0.3333, 0.2621], ["H", 0.6667, 0.6667, 0.2621], ["H", 0.8333, 0.0, 0.2621], ["H", 0.6667, 0.1667, 0.2621], ["H", 0.8333, 0.5, 0.2621], ["H", 0.0, 0.8333, 0.2621], ["H", 0.0, 0.3333, 0.2621], ["O", 0.1505, 0.811, 0.6459], ["O", 0.1833, 0.3281, 0.9635], ["O", 0.378, 0.6111, 0.7761], ["Ta", 0.9315, 0.8561, 0.7284], ["O", 0.4038, 0.3721, 0.7919], ["O", 0.8766, 0.3419, 0.7795], ["Pr", 0.8533, 0.9269, 0.9248], ["O", 0.2611, 0.8494, 0.8003], ["O", 0.6426, 0.6817, 0.9134], ["Ta", 0.6796, 0.141, 0.9327], ["O", 0.2053, 0.46, 0.8713], ["Ta", 0.0014, 0.6555, 0.6733], ["O", 0.092, 0.9309, 0.7616], ["O", 0.8359, 0.5262, 0.9061], ["Ta", 0.49, 0.0583, 0.7464], ["O", 0.4148, 0.3232, 0.7197], ["O", 0.7739, 0.781, 0.6983], ["O", 0.8154, 0.1491, 0.964], ["O", 0.9005, 0.5921, 0.8076], ["Pr", 0.8856, 0.6857, 0.8612], ["O", 0.0841, 0.5892, 0.7669], ["O", 0.6825, 0.8398, 0.6471], ["O", 0.1276, 0.2772, 0.7677], ["O", 0.6247, 0.0172, 0.7637], ["O", 0.8037, 0.8783, 0.7545], ["O", 0.3943, 0.0982, 0.8412], ["Ta", 0.1946, 0.4803, 0.7636], ["O", 0.0474, 0.1529, 0.9109], ["Ta", 0.3861, 0.9118, 0.8341], ["O", 0.8484, 0.523, 0.7017], ["O", 0.2365, 0.2364, 0.8478], ["O", 0.1384, 0.445, 0.8118], ["O", 0.1797, 0.3772, 0.6505], ["O", 0.6592, 0.3536, 0.6475], ["O", 0.3023, 0.8669, 0.872], ["O", 0.5449, 0.1525, 0.71], ["Ta", 0.9647, 0.4502, 0.8155], ["O", 0.9924, 0.5208, 0.9628], ["Pr", 0.554, 0.7695, 0.7368], ["Pr", 0.4076, 0.5211, 0.8305], ["O", 0.907, 0.3378, 0.723], ["O", 0.031, 0.8627, 0.8192], ["O", 0.3594, 0.6887, 0.9638], ["O", 0.9794, 0.4941, 0.6464], ["O", 0.3291, 0.1655, 0.9624], ["O", 0.68, 0.314, 0.9619], ["O", 0.8273, 0.9541, 0.8678], ["O", 0.2529, 0.0823, 0.9029], ["O", 0.9123, 0.6743, 0.7518], ["O", 0.3636, 0.8802, 0.7324], ["Ta", 0.2254, 0.6409, 0.876], ["O", 0.8357, 0.6633, 0.9626], ["O", 0.1386, 0.6668, 0.9117], ["O", 0.6805, 0.3731, 0.753], ["Ta", 0.8306, 0.9634, 0.6739], ["O", 0.8431, 0.1355, 0.6473], ["Pr", 0.6003, 0.4352, 0.926], ["Ta", 0.9751, 0.6507, 0.9339], ["O", 0.9912, 0.0368, 0.7105], ["O", 0.5317, 0.3992, 0.8665], ["O", 0.5038, 0.0159, 0.6493], ["O", 0.8944, 0.0561, 0.8093], ["O", 0.9811, 0.8055, 0.9081], ["O", 0.1539, 0.6291, 0.6897], ["O", 0.3881, 0.6897, 0.9032], ["Ta", 0.3695, 0.2168, 0.8715], ["O", 0.3297, 0.165, 0.6478], ["O", 0.5879, 0.9752, 0.8311], ["O", 0.2158, 0.4779, 0.7231], ["O", 0.5055, 0.0163, 0.9647], ["O", 0.6675, 0.7268, 0.827], ["Ta", 0.7381, 0.9237, 0.8315], ["O", 0.6708, 0.8301, 0.9657], ["O", 0.4071, 0.1482, 0.7692], ["O", 0.5016, 0.5345, 0.9623], ["Pr", 0.3158, 0.003, 0.6797], ["O", 0.4516, 0.6254, 0.6942], ["Ta", 0.0568, 0.7691, 0.7869], ["Pr", 0.6065, 0.5138, 0.6838], ["O", 0.8206, 0.1995, 0.9046], ["O", 0.4824, 0.501, 0.6451], ["Pr", 0.9951, 0.2316, 0.8672], ["Pr", 0.3277, 0.9339, 0.9256], ["Ta", 0.2077, 0.2089, 0.9351], ["O", 0.0284, 0.0245, 0.9633], ["O", 0.9879, 0.9912, 0.6478], ["Pr", 0.7498, 0.245, 0.678], ["O", 0.5408, 0.1752, 0.9113], ["O", 0.1455, 0.8199, 0.9626], ["O", 0.3297, 0.6715, 0.6454], ["O", 0.0533, 0.602, 0.8522], ["Pr", 0.1973, 0.1334, 0.7965], ["Ta", 0.5045, 0.3836, 0.7553], ["Ta", 0.8806, 0.4722, 0.7449], ["O", 0.8562, 0.313, 0.8421], ["Pr", 0.879, 0.1322, 0.7521], ["O", 0.3524, 0.3458, 0.9103], ["Ta", 0.5132, 0.7193, 0.9352], ["Ta", 0.2661, 0.5418, 0.6779], ["O", 0.0548, 0.8179, 0.6997], ["O", 0.8495, 0.6619, 0.6477], ["O", 0.6023, 0.9321, 0.9226], ["O", 0.7404, 0.0266, 0.7021], ["O", 0.3592, 0.7141, 0.8404], ["O", 0.5968, 0.5772, 0.7459]]}, "structure_after_r2scan": {"lattice_angstrom": [[9.228, 5.328, 0.0], [-9.228, 5.328, 0.0], [0.0, 0.0, 44.908]], "sites_fractional": [["Si", 0.994, 0.496, 0.6098], ["Si", 0.1647, 0.8295, 0.6092], ["Si", 0.0004, 0.9998, 0.6105], ["Si", 0.1693, 0.3405, 0.6128], ["Si", 0.3331, 0.6678, 0.6095], ["Si", 0.3315, 0.1661, 0.6123], ["Si", 0.4953, 0.4984, 0.61], ["Si", 0.6669, 0.8312, 0.6101], ["Si", 0.5014, 0.0025, 0.6127], ["Si", 0.6623, 0.338, 0.6113], ["Si", 0.8346, 0.6655, 0.6106], ["Si", 0.8355, 0.16, 0.6104], ["C", 0.1637, 0.663, 0.596], ["C", 0.3328, 0.9987, 0.5973], ["C", 0.1661, 0.1701, 0.5983], ["C", 0.3315, 0.5012, 0.5959], ["C", 0.5014, 0.8355, 0.5973], ["C", 0.4959, 0.3317, 0.5964], ["C", 0.6669, 0.665, 0.597], ["C", 0.8331, 0.9963, 0.5956], ["C", 0.6693, 0.1693, 0.5985], ["C", 0.8309, 0.4995, 0.5959], ["C", 0.9999, 0.8335, 0.5965], ["C", 0.9994, 0.3313, 0.5976], ["Si", 0.166, 0.6657, 0.5541], ["Si", 0.3335, 0.9999, 0.5549], ["Si", 0.1668, 0.168, 0.5552], ["Si", 0.3324, 0.4995, 0.5542], ["Si", 0.5004, 0.834, 0.5547], ["Si", 0.499, 0.3326, 0.5546], ["Si", 0.6669, 0.6662, 0.5545], ["Si", 0.8332, 0.9992, 0.554], ["Si", 0.6671, 0.1673, 0.5552], ["Si", 0.8325, 0.4998, 0.5542], ["Si", 0.9997, 0.8334, 0.5543], ["Si", 0.0001, 0.3328, 0.5547], ["C", 0.1667, 0.5, 0.5403], ["C", 0.3333, 0.8333, 0.5403], ["C", 0.1667, 1.0, 0.5403], ["C", 0.3333, 0.3333, 0.5403], ["C", 0.5, 0.6667, 0.5403], ["C", 0.5, 0.1667, 0.5403], ["C", 0.6667, 0.5, 0.5403], ["C", 0.8333, 0.8333, 0.5403], ["C", 0.6667, 1.0, 0.5403], ["C", 0.8333, 0.3333, 0.5403], ["C", 0.0, 0.6667, 0.5403], ["C", 0.0, 0.1667, 0.5403], ["Si", 0.1667, 0.5, 0.4981], ["Si", 0.3333, 0.8333, 0.4981], ["Si", 0.1667, 1.0, 0.4981], ["Si", 0.3333, 0.3333, 0.4981], ["Si", 0.5, 0.6667, 0.4981], ["Si", 0.5, 0.1667, 0.4981], ["Si", 0.6667, 0.5, 0.4981], ["Si", 0.8333, 0.8333, 0.4981], ["Si", 0.6667, 1.0, 0.4981], ["Si", 0.8333, 0.3333, 0.4981], ["Si", 0.0, 0.6667, 0.4981], ["Si", 0.0, 0.1667, 0.4981], ["C", 0.1667, 0.6667, 0.4841], ["C", 0.3333, 0.0, 0.4841], ["C", 0.1667, 0.1667, 0.4841], ["C", 0.3333, 0.5, 0.4841], ["C", 0.5, 0.8333, 0.4841], ["C", 0.5, 0.3333, 0.4841], ["C", 0.6667, 0.6667, 0.4841], ["C", 0.8333, 0.0, 0.4841], ["C", 0.6667, 0.1667, 0.4841], ["C", 0.8333, 0.5, 0.4841], ["C", 0.0, 0.8333, 0.4841], ["C", 0.0, 0.3333, 0.4841], ["Si", 0.1667, 0.6667, 0.442], ["Si", 0.3333, 0.0, 0.442], ["Si", 0.1667, 0.1667, 0.442], ["Si", 0.3333, 0.5, 0.442], ["Si", 0.5, 0.8333, 0.442], ["Si", 0.5, 0.3333, 0.442], ["Si", 0.6667, 0.6667, 0.442], ["Si", 0.8333, 0.0, 0.442], ["Si", 0.6667, 0.1667, 0.442], ["Si", 0.8333, 0.5, 0.442], ["Si", 0.0, 0.8333, 0.442], ["Si", 0.0, 0.3333, 0.442], ["C", 1.0, 0.5, 0.4281], ["C", 0.1667, 0.8333, 0.4281], ["C", 0.0, 0.0, 0.4281], ["C", 0.1667, 0.3333, 0.4281], ["C", 0.3333, 0.6667, 0.4281], ["C", 0.3333, 0.1667, 0.4281], ["C", 0.5, 0.5, 0.4281], ["C", 0.6667, 0.8333, 0.4281], ["C", 0.5, 1.0, 0.4281], ["C", 0.6667, 0.3333, 0.4281], ["C", 0.8333, 0.6667, 0.4281], ["C", 0.8333, 0.1667, 0.4281], ["Si", 1.0, 0.5, 0.386], ["Si", 0.1667, 0.8333, 0.386], ["Si", 0.0, 0.0, 0.386], ["Si", 0.1667, 0.3333, 0.386], ["Si", 0.3333, 0.6667, 0.386], ["Si", 0.3333, 0.1667, 0.386], ["Si", 0.5, 0.5, 0.386], ["Si", 0.6667, 0.8333, 0.386], ["Si", 0.5, 1.0, 0.386], ["Si", 0.6667, 0.3333, 0.386], ["Si", 0.8333, 0.6667, 0.386], ["Si", 0.8333, 0.1667, 0.386], ["C", 0.1667, 0.6667, 0.3719], ["C", 0.3333, 0.0, 0.3719], ["C", 0.1667, 0.1667, 0.3719], ["C", 0.3333, 0.5, 0.3719], ["C", 0.5, 0.8333, 0.3719], ["C", 0.5, 0.3333, 0.3719], ["C", 0.6667, 0.6667, 0.3719], ["C", 0.8333, 0.0, 0.3719], ["C", 0.6667, 0.1667, 0.3719], ["C", 0.8333, 0.5, 0.3719], ["C", 0.0, 0.8333, 0.3719], ["C", 0.0, 0.3333, 0.3719], ["H", 0.1667, 0.6667, 0.3481], ["H", 0.3333, 0.0, 0.3481], ["H", 0.1667, 0.1667, 0.3481], ["H", 0.3333, 0.5, 0.3481], ["H", 0.5, 0.8333, 0.3481], ["H", 0.5, 0.3333, 0.3481], ["H", 0.6667, 0.6667, 0.3481], ["H", 0.8333, 0.0, 0.3481], ["H", 0.6667, 0.1667, 0.3481], ["H", 0.8333, 0.5, 0.3481], ["H", 0.0, 0.8333, 0.3481], ["H", 0.0, 0.3333, 0.3481], ["Si", 0.9991, 0.5007, 0.9989], ["Si", 0.1618, 0.8295, 0.999], ["Si", 0.006, 0.0031, 0.9995], ["Si", 0.1694, 0.3329, 0.9996], ["Si", 0.3357, 0.6705, 0.0002], ["Si", 0.3336, 0.1647, 0.9996], ["Si", 0.4991, 0.5063, 0.9988], ["Si", 0.6695, 0.8348, 0.0015], ["Si", 0.5007, 0.0018, 0.0004], ["Si", 0.6695, 0.3284, 0.998], ["Si", 0.8317, 0.6644, 0.9995], ["Si", 0.8303, 0.1629, 0.9994], ["C", 0.1667, 0.6662, 0.0133], ["C", 0.3306, 0.9972, 0.0133], ["C", 0.1698, 0.168, 0.0143], ["C", 0.3326, 0.5015, 0.0136], ["C", 0.5022, 0.8357, 0.0144], ["C", 0.5023, 0.3357, 0.0112], ["C", 0.6673, 0.6663, 0.014], ["C", 0.8374, 0.0012, 0.0136], ["C", 0.6673, 0.166, 0.0145], ["C", 0.832, 0.498, 0.0133], ["C", 0.9982, 0.8323, 0.0133], ["C", 0.0, 0.3326, 0.0118], ["Si", 0.1666, 0.6665, 0.0557], ["Si", 0.3322, 0.999, 0.0557], ["Si", 0.1672, 0.1668, 0.0561], ["Si", 0.3331, 0.5001, 0.0559], ["Si", 0.5003, 0.8339, 0.0562], ["Si", 0.5008, 0.3341, 0.055], ["Si", 0.6668, 0.6661, 0.056], ["Si", 0.8343, 0.0004, 0.0559], ["Si", 0.6669, 0.1668, 0.0561], ["Si", 0.8327, 0.4993, 0.0556], ["Si", 0.9995, 0.8331, 0.0557], ["Si", 0.9999, 0.3332, 0.0552], ["C", 0.1667, 0.5, 0.07], ["C", 0.3333, 0.8333, 0.07], ["C", 0.1667, 1.0, 0.07], ["C", 0.3333, 0.3333, 0.07], ["C", 0.5, 0.6667, 0.07], ["C", 0.5, 0.1667, 0.07], ["C", 0.6667, 0.5, 0.07], ["C", 0.8333, 0.8333, 0.07], ["C", 0.6667, 1.0, 0.07], ["C", 0.8333, 0.3333, 0.07], ["C", 0.0, 0.6667, 0.07], ["C", 0.0, 0.1667, 0.07], ["Si", 0.1667, 0.5, 0.1121], ["Si", 0.3333, 0.8333, 0.1121], ["Si", 0.1667, 1.0, 0.1121], ["Si", 0.3333, 0.3333, 0.1121], ["Si", 0.5, 0.6667, 0.1121], ["Si", 0.5, 0.1667, 0.1121], ["Si", 0.6667, 0.5, 0.1121], ["Si", 0.8333, 0.8333, 0.1121], ["Si", 0.6667, 1.0, 0.1121], ["Si", 0.8333, 0.3333, 0.1121], ["Si", 0.0, 0.6667, 0.1121], ["Si", 0.0, 0.1667, 0.1121], ["C", 0.1667, 0.6667, 0.1262], ["C", 0.3333, 0.0, 0.1262], ["C", 0.1667, 0.1667, 0.1262], ["C", 0.3333, 0.5, 0.1262], ["C", 0.5, 0.8333, 0.1262], ["C", 0.5, 0.3333, 0.1262], ["C", 0.6667, 0.6667, 0.1262], ["C", 0.8333, 0.0, 0.1262], ["C", 0.6667, 0.1667, 0.1262], ["C", 0.8333, 0.5, 0.1262], ["C", 0.0, 0.8333, 0.1262], ["C", 0.0, 0.3333, 0.1262], ["Si", 0.1667, 0.6667, 0.1682], ["Si", 0.3333, 0.0, 0.1682], ["Si", 0.1667, 0.1667, 0.1682], ["Si", 0.3333, 0.5, 0.1682], ["Si", 0.5, 0.8333, 0.1682], ["Si", 0.5, 0.3333, 0.1682], ["Si", 0.6667, 0.6667, 0.1682], ["Si", 0.8333, 0.0, 0.1682], ["Si", 0.6667, 0.1667, 0.1682], ["Si", 0.8333, 0.5, 0.1682], ["Si", 0.0, 0.8333, 0.1682], ["Si", 0.0, 0.3333, 0.1682], ["C", 1.0, 0.5, 0.1821], ["C", 0.1667, 0.8333, 0.1821], ["C", 0.0, 0.0, 0.1821], ["C", 0.1667, 0.3333, 0.1821], ["C", 0.3333, 0.6667, 0.1821], ["C", 0.3333, 0.1667, 0.1821], ["C", 0.5, 0.5, 0.1821], ["C", 0.6667, 0.8333, 0.1821], ["C", 0.5, 1.0, 0.1821], ["C", 0.6667, 0.3333, 0.1821], ["C", 0.8333, 0.6667, 0.1821], ["C", 0.8333, 0.1667, 0.1821], ["Si", 1.0, 0.5, 0.2243], ["Si", 0.1667, 0.8333, 0.2243], ["Si", 0.0, 0.0, 0.2243], ["Si", 0.1667, 0.3333, 0.2243], ["Si", 0.3333, 0.6667, 0.2243], ["Si", 0.3333, 0.1667, 0.2243], ["Si", 0.5, 0.5, 0.2243], ["Si", 0.6667, 0.8333, 0.2243], ["Si", 0.5, 1.0, 0.2243], ["Si", 0.6667, 0.3333, 0.2243], ["Si", 0.8333, 0.6667, 0.2243], ["Si", 0.8333, 0.1667, 0.2243], ["C", 0.1667, 0.6667, 0.2383], ["C", 0.3333, 0.0, 0.2383], ["C", 0.1667, 0.1667, 0.2383], ["C", 0.3333, 0.5, 0.2383], ["C", 0.5, 0.8333, 0.2383], ["C", 0.5, 0.3333, 0.2383], ["C", 0.6667, 0.6667, 0.2383], ["C", 0.8333, 0.0, 0.2383], ["C", 0.6667, 0.1667, 0.2383], ["C", 0.8333, 0.5, 0.2383], ["C", 0.0, 0.8333, 0.2383], ["C", 0.0, 0.3333, 0.2383], ["H", 0.1667, 0.6667, 0.2621], ["H", 0.3333, 0.0, 0.2621], ["H", 0.1667, 0.1667, 0.2621], ["H", 0.3333, 0.5, 0.2621], ["H", 0.5, 0.8333, 0.2621], ["H", 0.5, 0.3333, 0.2621], ["H", 0.6667, 0.6667, 0.2621], ["H", 0.8333, 0.0, 0.2621], ["H", 0.6667, 0.1667, 0.2621], ["H", 0.8333, 0.5, 0.2621], ["H", 0.0, 0.8333, 0.2621], ["H", 0.0, 0.3333, 0.2621], ["O", 0.1512, 0.8097, 0.646], ["O", 0.1833, 0.323, 0.963], ["O", 0.3819, 0.6131, 0.7674], ["Ta", 0.9359, 0.8556, 0.7294], ["O", 0.4119, 0.3839, 0.7941], ["O", 0.9001, 0.3432, 0.7775], ["Pr", 0.8504, 0.915, 0.9251], ["O", 0.2671, 0.8398, 0.8022], ["O", 0.6402, 0.6753, 0.9134], ["Ta", 0.6754, 0.1353, 0.9319], ["O", 0.1973, 0.4409, 0.8707], ["Ta", 0.0007, 0.6542, 0.6734], ["O", 0.0959, 0.93, 0.7625], ["O", 0.833, 0.5141, 0.9068], ["Ta", 0.4981, 0.0721, 0.7457], ["O", 0.4305, 0.3418, 0.7217], ["O", 0.7746, 0.7809, 0.699], ["O", 0.8104, 0.1459, 0.963], ["O", 0.9106, 0.5798, 0.8055], ["Pr", 0.8797, 0.6688, 0.8612], ["O", 0.0935, 0.5912, 0.7631], ["O", 0.6835, 0.838, 0.6471], ["O", 0.1328, 0.2688, 0.7675], ["O", 0.6351, 0.0276, 0.7608], ["O", 0.8129, 0.887, 0.7556], ["O", 0.4208, 0.0868, 0.8443], ["Ta", 0.1959, 0.4742, 0.7614], ["O", 0.0453, 0.1399, 0.9108], ["Ta", 0.3979, 0.8974, 0.8351], ["O", 0.847, 0.5254, 0.7017], ["O", 0.2568, 0.2229, 0.8493], ["O", 0.1546, 0.4501, 0.8097], ["O", 0.1777, 0.3736, 0.65], ["O", 0.6581, 0.3552, 0.6475], ["O", 0.3089, 0.8505, 0.873], ["O", 0.5449, 0.1631, 0.7087], ["Ta", 0.9769, 0.4424, 0.8157], ["O", 0.9908, 0.5146, 0.9626], ["Pr", 0.5682, 0.7824, 0.7354], ["Pr", 0.4151, 0.496, 0.8385], ["O", 0.8897, 0.3308, 0.7211], ["O", 0.0315, 0.8491, 0.8201], ["O", 0.3558, 0.6877, 0.9638], ["O", 0.9778, 0.4925, 0.6465], ["O", 0.3272, 0.1574, 0.9627], ["O", 0.6752, 0.3114, 0.9612], ["O", 0.8188, 0.9418, 0.8703], ["O", 0.2492, 0.0657, 0.9036], ["O", 0.9162, 0.6749, 0.7519], ["O", 0.3689, 0.8961, 0.7309], ["Ta", 0.2231, 0.6257, 0.8764], ["O", 0.8318, 0.6578, 0.9622], ["O", 0.1362, 0.6614, 0.9115], ["O", 0.6858, 0.3741, 0.7563], ["Ta", 0.8326, 0.9618, 0.6736], ["O", 0.843, 0.135, 0.6473], ["Pr", 0.5996, 0.4345, 0.9269], ["Ta", 0.9723, 0.6422, 0.934], ["O", 0.9925, 0.0346, 0.71], ["O", 0.54, 0.3951, 0.869], ["O", 0.5063, 0.0139, 0.6491], ["O", 0.9193, 0.0509, 0.815], ["O", 0.9714, 0.7935, 0.9075], ["O", 0.1551, 0.6283, 0.6896], ["O", 0.3796, 0.6635, 0.9043], ["Ta", 0.3886, 0.1991, 0.8751], ["O", 0.3261, 0.1573, 0.6481], ["O", 0.5963, 0.9472, 0.8286], ["O", 0.1897, 0.4471, 0.7203], ["O", 0.5023, 0.0152, 0.9643], ["O", 0.6892, 0.7059, 0.8316], ["Ta", 0.7509, 0.9045, 0.8322], ["O", 0.6716, 0.8306, 0.965], ["O", 0.4098, 0.1539, 0.7696], ["O", 0.4993, 0.5332, 0.9622], ["Pr", 0.3205, 0.9939, 0.6796], ["O", 0.4461, 0.6198, 0.6962], ["Ta", 0.0644, 0.7662, 0.7872], ["Pr", 0.6084, 0.5156, 0.6848], ["O", 0.8119, 0.1837, 0.9035], ["O", 0.4823, 0.501, 0.6456], ["Pr", 0.9957, 0.2075, 0.8662], ["Pr", 0.3258, 0.9178, 0.9262], ["Ta", 0.204, 0.1971, 0.9358], ["O", 0.0267, 0.0184, 0.9631], ["O", 0.9877, 0.9918, 0.6473], ["Pr", 0.7462, 0.243, 0.677], ["O", 0.5339, 0.1726, 0.9088], ["O", 0.1433, 0.8148, 0.9622], ["O", 0.3306, 0.6689, 0.6459], ["O", 0.0519, 0.5876, 0.8524], ["Pr", 0.2047, 0.1366, 0.7971], ["Ta", 0.5173, 0.4004, 0.7575], ["Ta", 0.8835, 0.4715, 0.7452], ["O", 0.8659, 0.2958, 0.8403], ["Pr", 0.8883, 0.1375, 0.7487], ["O", 0.3544, 0.3295, 0.911], ["Ta", 0.5095, 0.7101, 0.9361], ["Ta", 0.2635, 0.5352, 0.6781], ["O", 0.0577, 0.8192, 0.6998], ["O", 0.8498, 0.6621, 0.6478], ["O", 0.587, 0.9232, 0.9221], ["O", 0.7408, 0.026, 0.7015], ["O", 0.3637, 0.6957, 0.8422], ["O", 0.6177, 0.5913, 0.7469]]}, "definitions": "The barrier for holes is the channel's valence edge less the insulator's, and that for electrons is the insulator's conduction edge less the channel's. By our own rule, the glass's valence edge passes over one filled level for every 20 anions, which in oxides usually puts it 0.2 to 0.7 eV under the highest, and with nitrogen can put it further. Its conduction edge passes over up to as many empty levels that are spread over fewer than ten atoms.", "notes_on_the_results": {"known_limit": "Against 12 measured cases on GaN and SiC, ten of this method's conduction edges were within about 0.8 eV, as often high as low. MgO's was about 3 eV too low, and that of an oxide of Al and Ti 1.5 eV too high. So a change in the barrier for electrons between insulators was no better than predicting none. Where our DFT code holds a lanthanide's 4f shell in the core, it uses pslibrary's PAW files with an added f projector. That projector was set by agreement with VASP, so a repeat in VASP isn't wholly independent. "}, "run_times": ["r²SCAN and HSE06 on the channel's crystal in our DFT code (8 atoms): 8 s on 16 vCPUs (Intel Xeon).", "melt, quench and vibrations of the glass with PET-MAD, 6 runs (93 atoms): 1,239 to 1,942 s each on 4 vCPUs (AMD EPYC).", "r²SCAN relaxation of the glass in our DFT code, 6 runs (93 atoms): 182 to 461 s each on 16 vCPUs (AMD EPYC).", "levels of the glass in our DFT code, once with HSE06 and twice with dielectric-dependent PBE0, 6 runs (93 atoms): 188 to 237 s each on 16 vCPUs (AMD EPYC).", "melt and quench of the insulator on the channel with PET-MAD, 10 runs (273 atoms): 677 to 1,231 s each on 16 vCPUs (AMD EPYC, Intel Xeon).", "r²SCAN relaxation of the stack in our DFT code, 10 runs (369 atoms): 244 to 785 s each on 16 vCPUs (AMD EPYC, Intel Xeon)."]}